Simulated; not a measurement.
{"material": "amorphous SiO₂/largely crystalline HfO₂ with an oxide layer of 75% Rb and 25% Mg", "family": "dipole layers between amorphous silica and largely crystalline hafnia", "design": {"dopant": "Rb", "codopant": "Mg", "share": 25}, "added_cations_1e14_per_cm2": {"Mg": 1.81, "Rb": 5.44}, "method": "Learned potentials made this structure. NEP89 quenched the two films, and PET-MAD relaxed them, and then, with every mass set to 25 u, melted the middle of the stack at 5000 K, held it at 3200 K for 4.5 ps, cooled it to 1400 K in 9 ps and then to 100 K, and relaxed it. r²SCAN at 500 eV (PAW, Γ point, dipole correction) then relaxed it for up to 12 steps, towards 0.12 eV/Å. Atoms tagged 0 stayed where the potentials put them, and those tagged 2 moved as one body. The undoped stacks' and crystalline oxides' values were calculated beforehand in the DFT code, with the same PAW files. A threshold shift is the vacuum step of a blank, which is the same stack with a layer of HfO₂, less this stack's.", "check_against_measurements": "This method missed its check: for six elements, differences between mean shifts were 0.32 V off, where 0.25 was allowed and predicting no change gives 0.44. That supports a large change's direction, and not its size. The other quantities are unchecked. No measured shift was compared for Rb.", "limits": "There is no silicon channel, gate metal or fixed charge, and the layer was put at the interface by hand. The potentials have no explicit long-range electrostatics. PET-MAD's energies favour large dipoles more than r²SCAN's do, so it probably exaggerates differences between layers. The slab's free faces can set its gap. The melt's height is fixed by an assumed volume for each oxide, which the added thickness mostly repeats.", "note": "This is one small glass. Its step scatters from glass to glass by 0.6 to 1.2 V, depending on the layer, so only the mean of many is a prediction. A state's shares are as the DFT code divides it among the atoms, and another division would give other shares.", "zero_of_the_shifts": "The blank only adds HfO₂ to HfO₂, which should shift nothing, yet its vacuum step lies 0.26 ± 0.05 V from that of the stack with no layer, for an unknown cause. So the zero of these shifts is unsure by about that much, and those from the blank were mostly more negative than the measured ones.", "threshold_shift_of_all_cells_V": {"mean": -1.719, "standard_error": 0.12, "cells": 122, "mean_from_the_stack_with_no_layer": -1.463}, "r2SCAN": {"vacuum_step_hafnia_less_silica_eV": -1.037, "slab_gap_eV": 3.643, "highest_filled_state_shares": {"O": 0.93, "Si": 0.0, "Hf": 0.06, "Mg": 0.0, "Rb": 0.01}, "lowest_empty_state_shares": {"O": 0.5, "Si": 0.05, "Hf": 0.08, "Mg": 0.02, "Rb": 0.35}, "threshold_shift_V": -0.607, "largest_force_left_eV_per_angstrom": 0.25, "dopants": {"Mg": {"effective_coordination_number": 3.92, "oxygen_bond_angstrom": 2.044, "share_of_its_oxygens_on_Si": 0.33, "share_of_its_oxygens_on_Hf": 0.67}, "Rb": {"effective_coordination_number": 5.18, "oxygen_bond_angstrom": 2.839, "share_of_its_oxygens_on_Si": 0.44, "share_of_its_oxygens_on_Hf": 0.68}}, "Si_O_Si_bridges": 46, "oxygens_on_one_Si": 5, "O_O_bonds": 0}, "structure_from_the_learned_potentials": {"cell_angstrom": [10.5, 10.5, 29.0], "elements": "O Si Si O O Si Si O O Si O O Si O O O O O Si O O O O O O O O O Si O O Si O O O Si Si O O O Si O O O Si O O Si O O Si Si Si O Si O O O O Si O O Si Si Si O Si Si O O O O O O Hf O Hf Hf O O O O Hf Hf O Hf O O O O O O Hf Hf O O Hf Hf O O Hf O O Hf Hf O O O O Hf Hf O O Hf O O Hf O O O O O Hf O O Hf O Hf O Hf O O O O Hf O O O Hf O O O O Hf O Mg Rb O O O O Mg Rb Rb Rb Rb Rb", "tags": "0111010000010110100011110101010100000000111101111010001110010101110110011122112221212211122212112211221222211112112111221212121112222212112211211111111111111", "positions_angstrom": [[0.079, 10.281, 7.646], [6.716, 2.535, 11.738], [7.097, 5.428, 10.833], [0.794, 3.483, 9.772], [1.404, 2.57, 7.443], [6.399, 3.029, 9.052], [5.028, 10.358, 7.011], [2.867, 2.865, 5.332], [10.083, 4.404, 7.666], [9.795, 4.608, 6.055], [2.537, 8.238, 8.415], [7.216, 2.16, 10.205], [1.362, 2.436, 5.821], [6.623, 9.271, 10.772], [4.38, 0.096, 10.902], [9.0, 10.304, 5.487], [7.386, 1.575, 12.841], [5.268, 10.115, 8.59], [1.043, 3.939, 8.242], [8.203, 4.44, 5.703], [8.645, 9.231, 9.229], [7.322, 6.896, 9.886], [2.41, 1.918, 14.017], [0.569, 6.617, 10.084], [4.459, 1.349, 6.707], [0.602, 1.926, 11.975], [0.972, 0.906, 5.431], [4.369, 8.03, 10.372], [0.024, 10.211, 6.009], [1.561, 4.208, 12.889], [4.045, 9.175, 6.478], [4.17, 1.669, 10.548], [6.815, 3.069, 7.487], [0.403, 8.743, 5.488], [2.076, 5.134, 7.848], [9.358, 0.05, 8.699], [3.682, 5.298, 8.069], [0.218, 3.483, 5.294], [10.279, 6.094, 5.605], [7.656, 1.917, 5.368], [4.253, 6.497, 10.921], [0.363, 6.537, 12.641], [5.674, 6.071, 11.593], [10.298, 2.656, 14.278], [0.621, 7.326, 6.228], [3.886, 5.502, 9.679], [7.032, 4.093, 11.999], [5.141, 9.437, 10.095], [9.095, 8.1, 11.427], [2.228, 7.192, 6.017], [0.93, 1.995, 10.402], [4.264, 2.882, 6.178], [7.805, 0.562, 6.232], [8.265, 0.832, 7.778], [9.97, 6.65, 11.27], [4.908, 2.344, 9.267], [6.588, 4.561, 9.527], [6.435, 10.212, 6.228], [4.238, 3.925, 7.436], [1.783, 5.815, 13.027], [4.31, 6.599, 7.316], [0.83, 9.128, 10.16], [3.308, 7.849, 7.026], [1.186, 2.651, 13.37], [1.053, 7.937, 9.13], [10.167, 0.976, 9.873], [7.058, 3.302, 5.916], [7.854, 8.326, 10.315], [3.069, 6.311, 12.094], [5.545, 3.432, 5.299], [0.199, 7.421, 7.812], [8.782, 5.548, 11.285], [1.886, 10.12, 19.079], [4.816, 3.773, 20.012], [4.362, 3.789, 22.18], [0.48, 3.792, 23.655], [6.203, 9.038, 19.374], [3.138, 8.622, 18.739], [5.778, 5.544, 21.697], [3.248, 5.539, 21.892], [2.922, 0.288, 23.703], [4.678, 0.281, 20.052], [7.026, 2.038, 23.28], [3.517, 3.59, 18.286], [8.5, 5.539, 21.892], [7.027, 9.038, 23.281], [7.252, 0.29, 19.677], [9.81, 10.32, 13.443], [9.859, 7.107, 20.013], [8.172, 7.287, 23.704], [5.731, 3.792, 23.652], [5.775, 2.042, 21.695], [6.648, 3.507, 16.937], [1.777, 9.036, 23.282], [9.888, 4.121, 19.968], [3.132, 4.209, 16.415], [1.777, 5.538, 23.283], [4.364, 7.289, 22.182], [2.949, 5.505, 18.716], [7.377, 9.235, 17.765], [1.777, 2.038, 23.28], [0.481, 0.292, 23.654], [5.027, 2.364, 11.796], [9.614, 3.789, 22.18], [9.613, 7.29, 22.181], [0.48, 7.293, 23.657], [0.526, 2.043, 21.697], [0.442, 5.289, 17.675], [9.834, 0.212, 20.061], [0.947, 5.648, 19.682], [5.423, 5.825, 19.559], [3.249, 9.038, 21.892], [1.733, 7.503, 19.687], [8.842, 1.262, 14.198], [8.172, 0.288, 23.703], [1.885, 3.036, 19.097], [8.632, 0.282, 18.011], [8.455, 4.37, 16.782], [2.922, 7.286, 23.705], [3.248, 2.041, 21.891], [4.841, 9.139, 17.928], [8.499, 9.04, 21.892], [5.935, 1.771, 19.649], [2.923, 3.788, 23.706], [6.877, 7.084, 19.433], [9.612, 0.29, 22.179], [7.72, 2.523, 18.501], [9.617, 3.496, 18.123], [10.295, 1.702, 17.898], [4.362, 0.29, 22.18], [5.73, 0.293, 23.653], [0.528, 5.543, 21.698], [8.499, 2.04, 21.89], [5.73, 7.292, 23.656], [0.212, 8.942, 19.578], [0.527, 9.042, 21.696], [10.013, 9.31, 17.779], [2.663, 7.715, 17.005], [7.027, 5.538, 23.282], [5.777, 9.042, 21.698], [5.622, 5.092, 17.692], [8.331, 0.836, 16.044], [8.173, 3.788, 23.705], [2.097, 5.848, 16.622], [6.424, 3.209, 15.108], [0.953, 1.422, 19.644], [1.233, 0.109, 15.944], [5.093, 2.261, 17.832], [2.037, 6.142, 14.598], [4.411, 7.498, 20.024], [2.557, 1.75, 10.318], [10.325, 9.853, 11.636], [4.414, 4.247, 13.747], [8.642, 7.006, 17.368], [4.9, 0.993, 14.637], [8.724, 4.929, 14.065], [5.338, 7.534, 15.929]]}, "structure_after_r2SCAN": {"cell_angstrom": [10.5, 10.5, 29.0], "elements": "O Si Si O O Si Si O O Si O O Si O O O O O Si O O O O O O O O O Si O O Si O O O Si Si O O O Si O O O Si O O Si O O Si Si Si O Si O O O O Si O O Si Si Si O Si Si O O O O O O Hf O Hf Hf O O O O Hf Hf O Hf O O O O O O Hf Hf O O Hf Hf O O Hf O O Hf Hf O O O O Hf Hf O O Hf O O Hf O O O O O Hf O O Hf O Hf O Hf O O O O Hf O O O Hf O O O O Hf O Mg Rb O O O O Mg Rb Rb Rb Rb Rb", "tags": "0111010000010110100011110101010100000000111101111010001110010101110110011122112221212211122212112211221222211112112111221212121112222212112211211111111111111", "positions_angstrom": [[0.079, 10.281, 7.646], [6.832, 2.459, 11.644], [7.163, 5.401, 10.794], [0.823, 3.481, 9.772], [1.404, 2.57, 7.443], [6.392, 3.042, 9.027], [5.028, 10.358, 7.011], [2.867, 2.865, 5.332], [10.083, 4.404, 7.666], [9.795, 4.608, 6.055], [2.537, 8.238, 8.415], [7.264, 2.15, 10.087], [1.362, 2.436, 5.821], [6.642, 9.24, 10.782], [4.398, 0.068, 10.907], [9.0, 10.304, 5.487], [7.547, 1.378, 12.574], [5.268, 10.115, 8.59], [1.043, 3.939, 8.242], [8.203, 4.44, 5.703], [8.649, 9.233, 9.232], [7.378, 6.882, 9.862], [2.555, 1.921, 13.879], [0.615, 6.629, 10.067], [4.459, 1.349, 6.707], [0.681, 1.868, 11.932], [0.972, 0.906, 5.431], [4.417, 8.008, 10.336], [0.024, 10.211, 6.009], [1.646, 4.192, 12.783], [4.045, 9.175, 6.478], [4.203, 1.646, 10.537], [6.815, 3.069, 7.487], [0.403, 8.743, 5.488], [2.076, 5.134, 7.848], [9.358, 0.05, 8.699], [3.682, 5.298, 8.069], [0.218, 3.483, 5.294], [10.279, 6.094, 5.605], [7.656, 1.917, 5.368], [4.323, 6.477, 10.884], [0.453, 6.535, 12.614], [5.746, 6.046, 11.563], [10.409, 2.666, 14.173], [0.621, 7.326, 6.228], [3.928, 5.474, 9.666], [7.128, 4.03, 11.924], [5.169, 9.425, 10.085], [9.118, 8.088, 11.44], [2.228, 7.192, 6.017], [0.967, 1.975, 10.358], [4.264, 2.882, 6.178], [7.805, 0.562, 6.232], [8.265, 0.832, 7.778], [10.028, 6.658, 11.259], [4.912, 2.346, 9.256], [6.597, 4.573, 9.491], [6.435, 10.212, 6.228], [4.238, 3.925, 7.436], [1.884, 5.786, 12.971], [4.31, 6.599, 7.316], [0.805, 9.142, 10.164], [3.308, 7.849, 7.026], [1.293, 2.639, 13.288], [1.055, 7.958, 9.125], [10.176, 0.99, 9.844], [7.058, 3.302, 5.916], [7.885, 8.31, 10.315], [3.146, 6.306, 12.035], [5.545, 3.432, 5.299], [0.199, 7.421, 7.812], [8.845, 5.547, 11.249], [2.588, 9.996, 18.797], [5.487, 3.524, 19.721], [5.11, 3.589, 21.886], [1.228, 3.592, 23.36], [6.942, 8.789, 19.097], [3.919, 8.564, 18.472], [6.526, 5.344, 21.403], [3.996, 5.339, 21.598], [3.67, 0.088, 23.408], [5.342, 0.038, 19.767], [7.774, 1.838, 22.986], [4.235, 3.405, 17.914], [9.248, 5.339, 21.598], [7.775, 8.838, 22.986], [7.917, 0.086, 19.447], [9.808, 10.336, 13.502], [10.611, 6.931, 19.733], [8.92, 7.088, 23.41], [6.479, 3.592, 23.358], [6.523, 1.842, 21.4], [7.369, 3.079, 16.653], [2.525, 8.837, 22.987], [10.654, 3.918, 19.723], [3.748, 4.156, 16.102], [2.525, 5.338, 22.988], [5.112, 7.089, 21.887], [3.718, 5.31, 18.48], [8.154, 9.036, 17.525], [2.525, 1.838, 22.986], [1.229, 0.092, 23.359], [5.13, 2.308, 11.756], [10.362, 3.589, 21.886], [10.361, 7.091, 21.886], [1.228, 7.094, 23.362], [1.274, 1.843, 21.402], [1.118, 5.132, 17.458], [10.533, 0.046, 19.767], [1.671, 5.484, 19.416], [6.053, 5.567, 19.214], [3.997, 8.838, 21.598], [2.444, 7.338, 19.158], [8.856, 1.392, 14.16], [8.92, 0.088, 23.408], [2.624, 2.834, 18.736], [9.287, 0.151, 17.875], [9.036, 4.184, 16.566], [3.67, 7.086, 23.41], [3.996, 1.841, 21.597], [5.625, 9.017, 17.636], [9.247, 8.84, 21.598], [6.577, 1.572, 19.37], [3.671, 3.588, 23.411], [7.523, 6.796, 18.986], [10.36, 0.09, 21.885], [8.376, 2.427, 18.444], [10.254, 3.354, 17.89], [10.916, 1.564, 17.6], [5.11, 0.09, 21.885], [6.478, 0.093, 23.359], [1.276, 5.344, 21.403], [9.247, 1.84, 21.596], [6.478, 7.092, 23.361], [0.947, 8.783, 19.258], [1.275, 8.842, 21.402], [10.704, 9.194, 17.497], [3.547, 7.604, 16.69], [7.775, 5.338, 22.987], [6.525, 8.842, 21.403], [6.259, 4.689, 17.4], [8.528, 1.07, 16.116], [8.921, 3.588, 23.41], [2.763, 5.796, 16.45], [7.191, 2.892, 14.742], [1.654, 1.275, 19.32], [1.597, -0.183, 15.486], [5.735, 1.984, 17.514], [2.215, 6.103, 14.52], [5.136, 7.34, 19.715], [2.594, 1.72, 10.265], [10.3, 9.926, 11.662], [4.741, 4.243, 13.62], [9.43, 6.843, 17.026], [5.045, 0.908, 14.375], [8.926, 4.97, 13.957], [6.293, 7.548, 15.69]]}, "run_times": ["melt and quench of 2 cells with the learned potential PET-MAD, 64 runs (157 atoms): 2,213 to 6,063 s each on 4 vCPUs (AMD EPYC, Intel Xeon).", "r²SCAN relaxation, 122 runs (157 atoms): 121 to 1,077 s each on 16 vCPUs (AMD EPYC, Intel Xeon).", "HSE06 single point, 4 runs (157 atoms): 434 to 821 s each on 16 vCPUs (AMD EPYC, Intel Xeon)."]}